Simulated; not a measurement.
{"formula": "In(NH3)3Cl3", "space_group": "P-1", "property": "electric field gradients and quadrupole couplings", "method": {"name": "r²SCAN+rVV10", "program": "dft", "known_error": "In our tests on 74 crystals, 83 quadrupole couplings of various elements lay typically 10% from the measured ones, and within 25% four times in five, though small ones can be far off."}, "notes": ["The gradients are for atoms at rest. Vzz is the tensor's principal value of largest size. A coupling is the size of eQVzz/h, for the isotope's tabulated quadrupole moment Q (Stone, IAEA, INDC(NDS)-0833, 2021). A site's number counts its element's sites in the structure's order.", "Spin–orbit coupling is left out, which can move the gradients at and beside In. In our tests it moved some heavy elements' by next to nothing, and Bi's in Bi₂Se₃ by over half.", "Our tests had no ²H, and no ¹⁴N in a molecule. Where water or a CH₃, NH₃ or NH₄ group turns, a measured coupling is an average, and can be far smaller.", "The remaining notes are on the crystal's structure and ground state.", "In a crystal of molecules, the gap in r²SCAN+rVV10 was typically 35 to 45% narrower than by G₀W₀ in our tests."], "structure": {"cell": {"a": 5.766, "b": 6.765, "c": 9.569, "alpha": 86.48, "beta": 86.17, "gamma": 86}, "sites": [["In", "1a", 0, 0, 0], ["In", "1h", 0.5, 0.5, 0.5], ["N", "2i", 0.1872, 0.9929, 0.7837], ["N", "2i", 0.1898, 0.7101, 0.0686], ["N", "2i", 0.2553, 0.3029, 0.4177], ["H", "2i", 0.0855, 0.066, 0.7113], ["H", "2i", 0.0827, 0.6288, 0.1351], ["H", "2i", 0.0879, 0.3237, 0.4585], ["H", "2i", 0.2517, 0.3161, 0.3107], ["H", "2i", 0.219, 0.8499, 0.7553], ["H", "2i", 0.3361, 0.7284, 0.1189], ["H", "2i", 0.3053, 0.1575, 0.4413], ["H", "2i", 0.2405, 0.6252, -0.0139], ["H", "2i", 0.3424, 0.0567, 0.7789], ["Cl", "2i", 0.2622, 0.8077, 0.4122], ["Cl", "2i", 0.2601, 0.4974, 0.7327], ["Cl", "2i", 0.305, 0.2015, 0.0866]], "relaxed_in": "r²SCAN+rVV10", "starting_structure": "a measured one from the Crystallography Open Database"}, "values": {"sites": {"In1": {"Vzz_1e21_V_per_m2": 6.07, "asymmetry": 0.29, "isotope": "115In", "quadrupole_coupling_size_MHz": 113, "highest_NQR_line_MHz": 18.8}, "In2": {"Vzz_1e21_V_per_m2": -11.8, "asymmetry": 0.04, "isotope": "115In", "quadrupole_coupling_size_MHz": 221, "highest_NQR_line_MHz": 36.8}, "N1": {"Vzz_1e21_V_per_m2": -4.81, "asymmetry": 0.07, "isotope": "14N", "quadrupole_coupling_size_MHz": 2.38, "highest_NQR_line_MHz": 1.83}, "N2": {"Vzz_1e21_V_per_m2": -4.75, "asymmetry": 0.02, "isotope": "14N", "quadrupole_coupling_size_MHz": 2.35, "highest_NQR_line_MHz": 1.77}, "N3": {"Vzz_1e21_V_per_m2": -4.03, "asymmetry": 0.1, "isotope": "14N", "quadrupole_coupling_size_MHz": 1.99, "highest_NQR_line_MHz": 1.54}, "H1": {"Vzz_1e21_V_per_m2": 3.41, "asymmetry": 0.07, "isotope": "2H", "quadrupole_coupling_size_MHz": 0.235, "highest_NQR_line_MHz": 0.181}, "H2": {"Vzz_1e21_V_per_m2": 3.37, "asymmetry": 0.07, "isotope": "2H", "quadrupole_coupling_size_MHz": 0.233, "highest_NQR_line_MHz": 0.179}, "H3": {"Vzz_1e21_V_per_m2": 3.38, "asymmetry": 0.05, "isotope": "2H", "quadrupole_coupling_size_MHz": 0.233, "highest_NQR_line_MHz": 0.178}, "H4": {"Vzz_1e21_V_per_m2": 3.21, "asymmetry": 0.06, "isotope": "2H", "quadrupole_coupling_size_MHz": 0.222, "highest_NQR_line_MHz": 0.17}, "H5": {"Vzz_1e21_V_per_m2": 3.28, "asymmetry": 0.07, "isotope": "2H", "quadrupole_coupling_size_MHz": 0.227, "highest_NQR_line_MHz": 0.174}, "H6": {"Vzz_1e21_V_per_m2": 3.51, "asymmetry": 0.06, "isotope": "2H", "quadrupole_coupling_size_MHz": 0.243, "highest_NQR_line_MHz": 0.186}, "H7": {"Vzz_1e21_V_per_m2": 3.33, "asymmetry": 0.07, "isotope": "2H", "quadrupole_coupling_size_MHz": 0.23, "highest_NQR_line_MHz": 0.176}, "H8": {"Vzz_1e21_V_per_m2": 3.42, "asymmetry": 0.07, "isotope": "2H", "quadrupole_coupling_size_MHz": 0.236, "highest_NQR_line_MHz": 0.181}, "H9": {"Vzz_1e21_V_per_m2": 3.52, "asymmetry": 0.06, "isotope": "2H", "quadrupole_coupling_size_MHz": 0.243, "highest_NQR_line_MHz": 0.186}, "Cl1": {"Vzz_1e21_V_per_m2": 9.13, "asymmetry": 0.23, "Vzz_axis": "towards a neighbouring In", "isotope": "35Cl", "quadrupole_coupling_size_MHz": 18.0, "highest_NQR_line_MHz": 9.09}, "Cl2": {"Vzz_1e21_V_per_m2": 9.8, "asymmetry": 0.14, "Vzz_axis": "towards a neighbouring In", "isotope": "35Cl", "quadrupole_coupling_size_MHz": 19.4, "highest_NQR_line_MHz": 9.71}, "Cl3": {"Vzz_1e21_V_per_m2": 9.72, "asymmetry": 0.09, "Vzz_axis": "towards a neighbouring In", "isotope": "35Cl", "quadrupole_coupling_size_MHz": 19.2, "highest_NQR_line_MHz": 9.62}}}, "ground_state": {"method": "r²SCAN+rVV10", "program": "dft", "energy_above_hull_meV_per_atom": 0, "magnetic_order": "none"}, "notes_on_the_results": {"notes": ["By Löwdin's projections, Cl1's p orbital along the axis of Vzz holds 1.74 electrons, and the two across it 1.92 each on average; Cl2's p orbital along the axis of Vzz holds 1.74 electrons, and the two across it 1.93 each on average; Cl3's p orbital along the axis of Vzz holds 1.74 electrons, and the two across it 1.93 each on average. These counts move charge from anions to cations, so they compare only between sites with like neighbours, and to about 0.03 electron. In our tests an imbalance of under 0.2 electron followed the gradient poorly."]}, "run_times": {"this_property": ["r²SCAN+rVV10 single point with electric field gradients (32 atoms, 112 k-points): 18 s on 16 vCPUs (AMD EPYC).", "r²SCAN+rVV10 single point (32 atoms, 112 k-points): 24 s on 16 vCPUs (AMD EPYC).", "Together these used 11 vCPU-minutes."]}}